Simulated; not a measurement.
{"formula": "NaMgGa(SO4)3", "space_group": "R3c", "property": "Bader charges", "method": {"name": "r²SCAN, with Bader's analysis of the density", "program": "our DFT code", "known_error": "In our tests on over 100 crystals, our DFT code's and VASP's mean charges of an element differed by 0.01 e in the median, and by about 0.3 e at most, in perchlorates, where our DFT code's match a calculation with all the electrons."}, "notes": ["Sites are numbered by element in the order of the structure's list, and are given only where an element's atoms differ by 0.05 e or more.", "A Bader charge is not an oxidation state: in a salt it's usually smaller, and in an alloy it also counts how the atoms share the space.", "Our own script averages the atoms' charges, and gives any maximum of the density on a bond between two like atoms of a non-metal or metalloid to those atoms.", "The remaining notes are on the crystal's structure and ground state.", "The gap in r²SCAN is typically 20 to 30% too narrow, by our tests."], "values": {"mean_charges_e": {"Na": 0.91, "Mg": 1.8, "Ga": 2.17, "S": 4.16, "O": -1.45}, "charges_of_unlike_sites_e": {"O1": -1.48, "O2": -1.42, "O3": -1.42, "O4": -1.47}, "mean_basin_volumes_Å3": {"Na": 9.2, "Mg": 4.4, "Ga": 6.9, "S": 3.4, "O": 15.8}}, "structure": {"cell": {"a": 8.488, "c": 21.63}, "sites": [["Na", "6a", 0, 0, 0.0008], ["Mg", "6a", 0, 0, 0.1436], ["Ga", "6a", 0, 0, 0.3511], ["S", "18b", 0.0447, 0.3698, 0.4148], ["O", "18b", 0.0053, 0.199, 0.6932], ["O", "18b", 0.0325, 0.1882, 0.4131], ["O", "18b", 0.1487, 0.4565, 0.4723], ["O", "18b", 0.1499, 0.4719, 0.7515]], "relaxed_in": "r²SCAN", "starting_structure": "a calculated one from the Materials Project"}, "ground_state": {"method": "r²SCAN", "program": "our DFT code", "energy_above_hull_meV_per_atom": 2, "magnetic_order": "none"}, "run_times": {"this_property": ["Our DFT code, r²SCAN single point with Bader charges (36 atoms, 108 k-points): 47 s on 16 vCPUs (Intel Xeon)."]}}